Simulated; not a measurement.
{"formula": "Mo", "space_group": "Im-3m", "property": "the elastic constants, and the bulk, shear and Young's moduli", "method": {"name": "small strains, starting from the crystal as relaxed in AM05", "program": "VASP 6.6.1", "run_in": "AM05", "as_run": ["VASP strained the relaxed crystal, in AM05."], "in_general": "The cell is strained slightly along each independent direction, its atoms are relaxed, and the elastic constants are read from the stresses, in the ground state's own method and magnetic order. The moduli are Hill's means for a dense polycrystal at 0 K. They say how a perfect crystal gives at first, and nothing of when it yields or breaks. Our DFT code, VASP or ABINIT gives the forces and stresses, and our own scripts fit the constants to them. Outside our DFT code they also relax the atoms, and they correct VASP's stress for its cutoff."}, "notes": ["VASP strained the relaxed crystal, in AM05."], "values": {"bulk_modulus_in_GPa": 284, "shear_modulus_in_GPa": 129, "Young's_modulus_in_GPa": 336}, "structure": {"cell": {"a": 3.126}, "sites": [["Mo", "2a", 0, 0, 0]], "relaxed_in": "AM05", "starting_structure": "a measured one from the Crystallography Open Database"}, "notes_on_the_results": {"notes": ["Elastic constants in GPa (atoms relaxed under strains of about 2%): C₁₁ = 504, C₁₂ = 174, C₄₄ = 109.", "A polycrystal, by Hill's mean: bulk modulus 284 GPa, shear modulus 129 GPa, Young's modulus 336 GPa, Poisson's ratio 0.30."]}, "run_times": {"this_calculation": ["The learned potential PET-OMat, finite-difference Hessian to precondition DFT's relaxation, 2 runs (1 atom): 1 s each on 4 vCPUs (Intel Xeon).", "VASP, AM05 relaxation in a fixed cell for the elastic constants, 2 runs (1 atom, 30×30×30 k-mesh, 1 step): 66 to 70 s each on 16 vCPUs.", "Together these used 36 vCPU-minutes."]}}